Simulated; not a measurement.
{"formula": "ZnMn2GeO6", "space_group": "R3", "property": "spontaneous polarisation and its reversal", "method": {"name": "r²SCAN+U (U = 1.7 eV on Mn), with a search for a non-polar structure from which the Berry phase could be followed, at 0 K", "program": "The DFT code, with our own scripts for that search", "known_error": "The error of these figures isn't known, since our tests against measurement counted no such run."}, "notes": ["Of three far references that were found, DFT was given only the one that a learned potential, PET-OMat, chose after relaxing each itself. No value here is the potential's.", "References were sought only in the crystal's primitive cell. An antipolar order that needs a larger cell wasn't tried, and could lie far lower, even below the crystal.", "The search can miss a real ferroelectric, as in our tests it did NaNO₂, which reverses by turning its groups.", "The remaining notes are on the crystal's structure and ground state.", "In our tests on oxides, the gap in r²SCAN with a U missed measured ones by 0.5 eV on average, and was about as often too wide as too narrow.", "r²SCAN+U can choose the wrong magnetic order, or give one to a crystal that really has none."], "caution": "Some of these results are doubtful; see the notes after them.", "values": {"spontaneous_polarisation_μC_per_cm2": null, "switching_barrier_upper_bound_meV_per_atom": null, "polar_well_depth_upper_bound_meV_per_atom": null, "ideal_switching_field_upper_bound_MV_per_cm": null}, "structure": {"cell": {"a": 5.006, "c": 14.034}, "sites": [["Zn", "3a", 0, 0, 0], ["Mn", "3a", 0, 0, 0.2114], ["Mn", "3a", 0, 0, 0.7312], ["Ge", "3a", 0, 0, 0.5273], ["O", "9b", 0.0116, 0.3789, 0.7954], ["O", "9b", 0.043, 0.6917, 0.2806]], "relaxed_in": "r²SCAN+U (U = 1.7 eV on Mn)", "starting_structure": "a calculated one from the Alexandria database"}, "ground_state": {"method": "r²SCAN+U", "program": "dft", "energy_above_hull_meV_per_atom": 43, "magnetic_order": "ferromagnetic"}, "notes_on_the_results": {"notes": ["This run failed a check, so its figures are only in these notes, as calculated, and aren't given as values. The non-polar structure that was found is so distant that, without a firm path to it, it says little of the polar well.", "No polarisation or barrier is given. The reference is a non-polar structure halfway to the reversed crystal, but the moments change on the way to it. Each atom is taken straight to a nearby place of its kind in the reversed copy, so routes on which a group turns far, and most on which layers slide, aren't tried.", "Relaxed with its symmetry held, the reference has space group P-1, and came out 325 meV per atom above the crystal.", "With its own axes and origin, it has a = 4.797 Å, b = 4.855 Å, c = 5.066 Å, alpha = 74.24°, beta = 69.28° and gamma = 88.63°, with Zn at 1a (0, 0, 0), Mn at 1f (0.5, 0, 0.5), Mn at 1g (0, 0.5, 0.5), Ge at 1e (0.5, 0.5, 0), O at 2i (0.219, 0.2167, 0.3391), O at 2i (0.2189, 0.7289, 0.8474) and O at 2i (0.3998, 0.7073, 0.2722).", "The reference lies so high that it says little of how firmly the crystal is polar, and no depth is given for the polar well.", "The search found only far references, which take a large shear, or a shift of over 1.2 Å for some atom or 0.56 Å as a root mean square. A real crystal may well not switch by so long a route.", "The remaining notes are on the crystal's structure and ground state.", "The gap depends on the magnetic order: on the k-points of the final runs in r²SCAN+U, an order with opposed spins at +0.6 meV per Mn has a gap about 0.4 eV wider than the given order's."]}, "run_times": {"this_property": ["The learned potential PET-OMat, screening of polarisation-switching paths (10 atoms, 3 paths): 17 s on 4 vCPUs (AMD EPYC).", "r²SCAN+U relaxation, 2 runs (10 atoms, spin-polarised): 9 s (180 k-points, 2 steps) and 34 s (108 k-points, 13 steps) on 16 vCPUs.", "r²SCAN+U single point (10 atoms, 384 k-points, spin-polarised): 13 s on 16 vCPUs (AMD EPYC).", "r²SCAN+U single point with band energies, 3 runs (10 atoms, 384 k-points, spin-polarised): from 12 s (bands at 81 k-points) to 41 s (bands at 562 k-points) on 16 vCPUs, summing to 81 s.", "r²SCAN+U single point with Berry-phase polarisation, 9 runs (10 atoms, 7×7×7 k-mesh, spin-polarised): 12 to 68 s each on 16 vCPUs, summing to 4.7 min.", "r²SCAN+U single point with Berry-phase polarisation (10 atoms, 7×7×7 k-mesh, spin-polarised): 26 s on 4 vCPUs (Intel Xeon).", "Together these used 1.9 vCPU-hours."]}}